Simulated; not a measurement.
{"material": "amorphous SiO₂/largely crystalline HfO₂ with an oxide layer of 50% Ge and 50% Lu, at 10.9×10¹⁴ cations/cm²", "family": "thinner and thicker dipole layers between amorphous silica and largely crystalline hafnia", "design": {"dopant": "Ge", "codopant": "Lu", "share": 50, "cations": 12}, "added_cations_1e14_per_cm2": {"Ge": 5.44, "Lu": 5.44}, "method": "Learned potentials made this structure. NEP89 quenched the two films, and PET-MAD relaxed them, and then, with every mass set to 25 u, melted the middle of the stack at 5000 K, held it at 3200 K for 4.5 ps, cooled it to 1400 K in 9 ps and then to 100 K, and relaxed it. r²SCAN at 500 eV (PAW, Γ point, dipole correction) then relaxed it for up to 12 steps, towards 0.12 eV/Å. Atoms tagged 0 stayed where the potentials put them, and those tagged 2 moved as one body. The undoped stacks' and crystalline oxides' values were calculated beforehand in the DFT code, with the same PAW files. A threshold shift is the vacuum step of a blank, which is the same stack with a layer of HfO₂, less this stack's. The blank's layer has as many cations as this one. What HSE06 adds to the blank is taken from a blank with eight. No cell was tested for whether bonds still join the silica to the hafnia.", "check_against_measurements": "At this dose the method failed its check. With La, Al and Y, mean shifts from the blank were 0.37 V off, where predicting no shift gives 0.29, though the three came out in the measured order. From the stack with no layer, which wasn't the check's zero, they were 0.20 V off. The measured values were interpolated or scaled from other doses, and the other elements and quantities are unchecked at this one. No measured shift was compared for Ge. No measured shift was compared for Lu.", "limits": "There is no silicon channel, gate metal or fixed charge, and the layer was put at the interface by hand. The potentials have no explicit long-range electrostatics. PET-MAD's energies favour large dipoles more than r²SCAN's do, so it probably exaggerates differences between layers. The slab's free faces can set its gap. The melt's height is fixed by an assumed volume for each oxide, which the added thickness mostly repeats.", "note": "This is one small glass. Its step scatters from glass to glass by 0.6 to 1.2 V, depending on the layer, so only the mean of many is a prediction. A state's shares are as the DFT code divides it among the atoms, and another division would give other shares.", "zero_of_the_shifts": "The blank only adds HfO₂ to HfO₂, which should shift nothing, yet its vacuum step lies 0.41 ± 0.05 V from that of the stack with no layer, for an unknown cause. So the zero of these shifts is unsure by about that much, and those from the blank were mostly more negative than the measured ones. This layer's mean shift is negative from the blank and positive from the stack with no layer, so the calculation doesn't show which way it moves a threshold.", "threshold_shift_of_all_cells_V": {"mean": -0.181, "standard_error": 0.082, "cells": 127, "mean_from_the_stack_with_no_layer": 0.219}, "r2SCAN": {"vacuum_step_hafnia_less_silica_eV": -1.464, "slab_gap_eV": 4.179, "highest_filled_state_shares": {"Si": 0.0, "O": 0.9, "Hf": 0.03, "Ge": 0.0, "Lu": 0.06}, "lowest_empty_state_shares": {"Si": 0.03, "O": 0.59, "Hf": 0.17, "Ge": 0.14, "Lu": 0.07}, "threshold_shift_V": -0.06, "largest_force_left_eV_per_angstrom": 0.037, "dopants": {"Ge": {"effective_coordination_number": 4.11, "oxygen_bond_angstrom": 1.764, "share_of_its_oxygens_on_Si": 0.35, "share_of_its_oxygens_on_Hf": 0.43}, "Lu": {"effective_coordination_number": 5.76, "oxygen_bond_angstrom": 2.25, "share_of_its_oxygens_on_Si": 0.03, "share_of_its_oxygens_on_Hf": 0.84}}, "Si_O_Si_bridges": 43, "oxygens_on_one_Si": 10, "O_O_bonds": 0}, "structure_from_the_learned_potentials": {"cell_angstrom": [10.5, 10.5, 30.0], "elements": "Si O O O O O O O O O Si Si O Si O O O O O Si O O Si Si Si O O Si O O O O O Si Si Si Si O O O Si O Si O O Si O Si O O O O O O O Si Si O O Si O Si Si O O Si O O O O O Si Hf Hf O Hf Hf O O O Hf O Hf O O O O O O O O O O O Hf Hf O O O O O O O O O O O Hf O O O Hf O Hf Hf O Hf O O Hf O Hf Hf O O Hf O O Hf O O Hf Hf O Hf O O O Hf O Hf O O Hf O O Ge Lu Lu O Ge O O O O O O O O Lu O O O Ge O O Ge O Lu Lu Ge O O O O Ge Lu", "tags": "010010000000111110100001100110100011110101010110101010110010011000011110111212122212222222211122112221121221121212111212122211122111212111121221111111111111111111111111111111111", "positions_angstrom": [[1.001, 0.464, 6.086], [0.75, 9.312, 9.938], [0.733, 9.462, 5.46], [10.414, 1.648, 5.745], [3.416, 6.673, 13.257], [9.079, 9.995, 8.423], [3.467, 5.588, 7.298], [7.79, 6.24, 5.098], [2.524, 7.428, 5.473], [0.857, 7.606, 7.411], [3.625, 1.691, 6.55], [9.263, 5.832, 5.681], [7.938, 0.75, 16.969], [4.978, 7.033, 13.042], [6.64, 3.421, 12.035], [2.3, 10.276, 12.254], [5.882, 5.873, 12.444], [1.061, 4.887, 7.648], [2.151, 5.437, 16.554], [0.24, 6.236, 8.041], [2.949, 3.075, 7.036], [9.174, 3.035, 7.778], [0.988, 7.881, 5.809], [7.177, 4.902, 12.6], [2.662, 3.917, 11.078], [4.939, 6.402, 5.15], [7.831, 2.153, 5.72], [9.447, 2.22, 10.811], [10.311, 6.174, 9.649], [4.55, 7.909, 7.23], [5.135, 1.93, 10.068], [6.599, 3.22, 7.778], [0.977, 0.293, 7.692], [2.572, 4.368, 7.911], [9.497, 0.453, 13.383], [0.058, 10.455, 8.992], [9.264, 5.15, 10.404], [7.204, 9.117, 10.301], [10.41, 6.859, 5.088], [5.202, 8.303, 12.047], [3.802, 6.824, 6.265], [8.037, 2.3, 9.976], [9.294, 2.764, 6.154], [8.033, 4.848, 9.373], [5.089, 1.95, 5.882], [5.639, 8.63, 10.525], [2.649, 3.999, 9.466], [7.906, 3.385, 8.755], [2.072, 2.527, 11.714], [3.947, 0.714, 7.783], [4.221, 3.953, 11.482], [9.305, 6.053, 7.305], [10.421, 1.231, 9.982], [6.349, 5.993, 7.26], [9.836, 6.262, 16.375], [5.249, 2.703, 11.524], [7.565, 9.588, 8.754], [6.233, 4.165, 5.323], [8.445, 5.546, 11.747], [6.339, 5.727, 5.653], [6.504, 0.295, 8.528], [5.009, 0.619, 9.067], [1.878, 6.338, 12.827], [2.498, 0.951, 5.638], [7.126, 8.416, 7.735], [6.422, 2.822, 6.191], [9.533, 4.225, 5.428], [7.622, 4.972, 14.128], [5.534, 7.313, 9.557], [1.912, 5.201, 11.679], [4.64, 9.817, 9.993], [5.906, 7.376, 7.965], [1.783, 3.154, 20.663], [9.021, 2.959, 20.836], [3.466, 7.265, 20.016], [8.817, 7.106, 24.483], [5.296, 8.299, 20.778], [1.813, 8.36, 22.899], [1.075, 7.29, 18.524], [1.816, 0.386, 23.093], [3.566, 9.772, 23.382], [5.315, 8.36, 22.901], [6.921, 0.289, 18.953], [0.069, 5.956, 24.906], [3.565, 3.149, 24.854], [8.816, 5.634, 23.097], [0.066, 8.396, 24.855], [5.314, 3.11, 22.897], [7.062, 3.148, 24.853], [7.065, 8.399, 24.858], [3.567, 0.709, 24.907], [0.248, 7.03, 21.008], [3.535, 4.18, 21.32], [8.595, 1.586, 19.395], [3.566, 4.521, 23.382], [0.066, 9.771, 23.385], [4.714, 3.261, 16.144], [3.605, 9.539, 21.253], [0.066, 3.148, 24.852], [7.065, 0.709, 24.912], [1.816, 3.111, 22.897], [8.997, 9.488, 18.973], [0.092, 0.727, 14.527], [3.566, 5.958, 24.91], [8.852, 6.762, 18.987], [8.815, 8.36, 22.901], [5.318, 0.385, 23.093], [10.15, 8.375, 17.286], [7.028, 9.472, 21.21], [5.315, 5.635, 23.094], [7.495, 3.892, 16.743], [7.065, 9.771, 23.387], [0.959, 8.593, 15.868], [1.817, 7.106, 24.481], [5.178, 3.075, 20.709], [0.3, 3.637, 16.244], [1.82, 8.412, 20.736], [8.815, 0.384, 23.098], [6.35, 5.901, 17.57], [5.316, 1.856, 24.481], [7.145, 4.098, 21.182], [8.816, 1.857, 24.482], [5.315, 7.106, 24.483], [7.064, 5.96, 24.907], [6.677, 6.828, 20.584], [1.522, 0.009, 15.744], [6.134, 3.691, 18.997], [0.066, 0.709, 24.908], [1.817, 1.858, 24.48], [1.821, 9.888, 19.349], [1.74, 4.687, 19.194], [3.048, 6.424, 18.152], [7.064, 4.522, 23.382], [0.044, 4.358, 21.22], [0.067, 4.522, 23.382], [3.384, 2.244, 19.774], [9.045, 4.22, 19.174], [0.968, 5.734, 14.034], [0.05, 5.747, 19.569], [1.818, 5.636, 23.09], [0.045, 0.407, 19.446], [3.562, 8.4, 24.852], [8.815, 3.11, 22.898], [7.293, 5.433, 19.351], [4.649, 1.615, 12.625], [0.051, 9.602, 21.187], [7.701, 10.012, 15.752], [3.8, 0.296, 19.057], [9.137, 2.678, 17.372], [1.234, 7.656, 12.176], [5.666, 4.146, 17.311], [3.461, 9.681, 15.191], [2.684, 1.516, 14.499], [9.255, 1.702, 12.34], [5.495, 7.378, 14.586], [4.052, 4.718, 18.105], [2.8, 1.091, 17.077], [5.934, 9.796, 15.715], [5.436, 0.984, 17.79], [2.341, 3.294, 17.452], [5.512, 9.287, 19.088], [5.856, 1.273, 20.373], [10.042, 3.743, 10.746], [4.647, 8.519, 15.661], [0.185, 1.788, 21.078], [0.774, 2.293, 18.727], [0.963, 9.292, 11.68], [8.349, 8.434, 16.196], [4.571, 1.178, 15.805], [8.764, 8.241, 20.731], [0.649, 5.303, 15.696], [0.154, 10.464, 17.332], [9.951, 9.697, 12.452], [4.083, 7.713, 17.072], [8.082, 0.091, 14.142], [2.866, 1.358, 12.78], [7.752, 6.01, 15.873]]}, "structure_after_r2SCAN": {"cell_angstrom": [10.5, 10.5, 30.0], "elements": "Si O O O O O O O O O Si Si O Si O O O O O Si O O Si Si Si O O Si O O O O O Si Si Si Si O O O Si O Si O O Si O Si O O O O O O O Si Si O O Si O Si Si O O Si O O O O O Si Hf Hf O Hf Hf O O O Hf O Hf O O O O O O O O O O O Hf Hf O O O O O O O O O O O Hf O O O Hf O Hf Hf O Hf O O Hf O Hf Hf O O Hf O O Hf O O Hf Hf O Hf O O O Hf O Hf O O Hf O O Ge Lu Lu O Ge O O O O O O O O Lu O O O Ge O O Ge O Lu Lu Ge O O O O Ge Lu", "tags": "010010000000111110100001100110100011110101010110101010110010011000011110111212122212222222211122112221121221121212111212122211122111212111121221111111111111111111111111111111111", "positions_angstrom": [[1.001, 0.464, 6.086], [0.815, 9.326, 9.872], [0.733, 9.462, 5.46], [10.414, 1.648, 5.745], [3.519, 6.664, 13.259], [9.079, 9.995, 8.423], [3.467, 5.588, 7.298], [7.79, 6.24, 5.098], [2.524, 7.428, 5.473], [0.857, 7.606, 7.411], [3.625, 1.691, 6.55], [9.263, 5.832, 5.681], [8.141, 0.887, 16.734], [5.06, 7.056, 12.983], [6.717, 3.464, 11.97], [2.408, 10.378, 12.151], [5.951, 5.926, 12.316], [1.061, 4.887, 7.648], [2.33, 5.61, 16.293], [0.24, 6.236, 8.041], [2.949, 3.075, 7.036], [9.174, 3.035, 7.778], [0.988, 7.881, 5.809], [7.234, 4.954, 12.51], [2.748, 3.98, 11.036], [4.939, 6.402, 5.15], [7.831, 2.153, 5.72], [9.513, 2.269, 10.736], [10.326, 6.229, 9.634], [4.55, 7.909, 7.23], [5.158, 1.945, 10.041], [6.599, 3.22, 7.778], [0.977, 0.293, 7.692], [2.572, 4.368, 7.911], [9.622, 0.54, 13.253], [0.063, 10.453, 8.973], [9.295, 5.18, 10.349], [7.204, 9.124, 10.296], [10.41, 6.859, 5.088], [5.199, 8.352, 12.019], [3.802, 6.824, 6.265], [8.068, 2.301, 9.964], [9.294, 2.764, 6.154], [8.038, 4.858, 9.354], [5.089, 1.95, 5.882], [5.636, 8.649, 10.499], [2.716, 3.982, 9.438], [7.906, 3.385, 8.755], [2.123, 2.616, 11.675], [3.947, 0.714, 7.783], [4.304, 3.99, 11.443], [9.305, 6.053, 7.305], [10.466, 1.245, 9.938], [6.349, 5.993, 7.26], [9.995, 6.396, 16.221], [5.329, 2.741, 11.478], [7.565, 9.588, 8.754], [6.233, 4.165, 5.323], [8.514, 5.597, 11.693], [6.339, 5.727, 5.653], [6.504, 0.295, 8.528], [5.012, 0.627, 9.054], [1.999, 6.42, 12.722], [2.498, 0.951, 5.638], [7.126, 8.416, 7.735], [6.422, 2.822, 6.191], [9.533, 4.225, 5.428], [7.675, 5.047, 14.028], [5.533, 7.317, 9.553], [2.042, 5.314, 11.552], [4.634, 9.827, 9.969], [5.906, 7.376, 7.965], [1.98, 3.345, 20.374], [9.224, 3.151, 20.555], [3.669, 7.436, 19.763], [9.023, 7.31, 24.186], [5.484, 8.477, 20.486], [2.02, 8.565, 22.601], [1.279, 7.471, 18.274], [2.023, 0.59, 22.796], [3.772, 9.977, 23.085], [5.522, 8.565, 22.603], [7.108, 0.469, 18.731], [0.275, 6.161, 24.609], [3.772, 3.354, 24.556], [9.022, 5.838, 22.799], [0.272, 8.6, 24.558], [5.521, 3.314, 22.6], [7.268, 3.353, 24.555], [7.272, 8.603, 24.561], [3.774, 0.914, 24.61], [0.446, 7.211, 20.728], [3.728, 4.395, 21.023], [8.79, 1.761, 19.141], [3.773, 4.725, 23.085], [0.272, 9.975, 23.087], [4.902, 3.414, 15.88], [3.811, 9.735, 20.956], [0.273, 3.352, 24.554], [7.271, 0.913, 24.614], [2.023, 3.315, 22.6], [9.2, 9.659, 18.718], [0.216, 0.819, 14.386], [3.773, 6.163, 24.612], [9.041, 6.946, 18.726], [9.022, 8.565, 22.603], [5.524, 0.589, 22.795], [10.325, 8.528, 17.074], [7.226, 9.683, 20.9], [5.521, 5.839, 22.796], [7.67, 4.062, 16.53], [7.272, 9.976, 23.089], [1.111, 8.717, 15.631], [2.024, 7.31, 24.183], [5.363, 3.268, 20.433], [0.485, 3.773, 16.042], [2.018, 8.588, 20.448], [9.021, 0.589, 22.8], [6.511, 6.084, 17.333], [5.523, 2.06, 24.183], [7.359, 4.305, 20.897], [9.022, 2.061, 24.185], [5.522, 7.31, 24.185], [7.271, 6.164, 24.609], [6.877, 7.018, 20.307], [1.699, 0.126, 15.566], [6.32, 3.876, 18.744], [0.273, 0.913, 24.61], [2.023, 2.062, 24.183], [2.023, 10.072, 19.089], [1.938, 4.874, 18.908], [3.226, 6.556, 17.92], [7.271, 4.726, 23.085], [0.239, 4.554, 20.926], [0.273, 4.726, 23.084], [3.583, 2.438, 19.505], [9.245, 4.396, 18.884], [0.99, 5.825, 13.838], [0.242, 5.925, 19.287], [2.025, 5.84, 22.793], [0.247, 0.586, 19.203], [3.768, 8.604, 24.555], [9.022, 3.314, 22.601], [7.487, 5.608, 19.085], [4.74, 1.671, 12.6], [0.254, 9.792, 20.912], [7.852, 10.132, 15.56], [4.002, 0.481, 18.81], [9.298, 2.838, 17.119], [1.437, 7.768, 12.084], [5.852, 4.304, 17.051], [3.629, 9.807, 14.941], [2.773, 1.683, 14.398], [9.369, 1.816, 12.275], [5.659, 7.443, 14.482], [4.241, 4.865, 17.828], [3.019, 1.207, 16.876], [6.092, 9.919, 15.532], [5.652, 1.19, 17.543], [2.544, 3.429, 17.181], [5.708, 9.458, 18.8], [6.022, 1.462, 20.119], [10.1, 3.785, 10.635], [4.804, 8.66, 15.475], [0.378, 1.985, 20.822], [0.996, 2.464, 18.485], [1.083, 9.374, 11.596], [8.519, 8.561, 15.981], [4.761, 1.327, 15.563], [8.947, 8.409, 20.445], [0.791, 5.44, 15.517], [0.356, 10.608, 17.116], [10.062, 9.778, 12.33], [4.227, 7.911, 16.901], [8.186, 0.175, 13.943], [2.948, 1.449, 12.696], [7.894, 6.233, 15.664]]}, "run_times": ["melt and quench of 2 cells with the learned potential PET-MAD, 64 runs (177 atoms): 4,263 to 6,006 s each on 4 vCPUs (AMD EPYC).", "r²SCAN relaxation, 127 runs (177 atoms): 154 to 1,325 s each on 16 vCPUs (AMD EPYC, Intel Xeon).", "HSE06 single point, 4 runs (177 atoms): 616 to 988 s each on 16 vCPUs (AMD EPYC, Intel Xeon).", "r²SCAN relaxation (177 atoms): 655 s on 16 vCPUs (Intel Xeon)."]}